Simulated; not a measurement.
{"formula": "C8H7Br3N2O3", "space_group": "P-1", "property": "effective masses", "method": {"name": "r²SCAN+rVV10 without spin–orbit coupling or phonons, as the bare bands' conductivity masses, averaged over each edge's carriers at 300 K", "program": "The DFT code and BoltzTraP2 26.3.1"}, "notes": ["A carrier's mass is the harmonic mean over directions.", "The distance to the next band is the least at one k-point, among the states within 0.1 eV of the edge.", "A density-of-states mass gives the effective density of states at 300 K, and can lie under the conductivity mass where a band isn't parabolic.", "Coordinates of k are in the reciprocal axes of the conventional cell.", "The remaining notes are on the crystal's structure and ground state.", "In a crystal of molecules, the gap in r²SCAN+rVV10 was typically 35 to 45% narrower than by G₀W₀ in our tests."], "caution": "The crystal's structure or ground state is in some doubt; see the notes after the results.", "structure": {"cell": {"a": 6.643, "b": 7.725, "c": 11.691, "alpha": 89.77, "beta": 88.91, "gamma": 99.95}, "sites": [["C", "2i", 0.1335, 0.493, 0.1823], ["C", "2i", -0.0446, 0.16, 0.6302], ["C", "2i", -0.115, 0.6444, 0.9118], ["C", "2i", 0.0652, 0.7796, 0.4819], ["C", "2i", 0.1197, 0.324, 0.485], ["C", "2i", 0.1986, 0.4173, 0.38], ["C", "2i", 0.1522, 0.2297, 0.6624], ["C", "2i", 0.1025, 0.7386, 0.9245], ["H", "2i", -0.1699, 0.5826, 0.9938], ["H", "2i", 0.2123, 0.2579, 0.1054], ["H", "2i", -0.0396, 0.4083, 0.8377], ["H", "2i", 0.0774, 0.6465, 0.6985], ["H", "2i", 0.2914, 0.559, 0.1889], ["H", "2i", 0.0083, 0.8651, 0.0507], ["H", "2i", 0.3958, 0.3974, 0.5772], ["O", "2i", 0.1327, 0.8638, 0.0054], ["O", "2i", 0.3791, 0.4921, 0.3729], ["O", "2i", 0.246, 0.7089, 0.8676], ["N", "2i", -0.0693, 0.5844, 0.7073], ["N", "2i", 0.249, 0.327, 0.5754], ["Br", "2i", 0.2422, 0.9842, 0.2817], ["Br", "2i", 0.3034, 0.8314, 0.5659], ["Br", "2i", 0.2809, 0.1955, 0.7986]], "relaxed_in": "r²SCAN+rVV10", "starting_structure": "a measured one from the Crystallography Open Database"}, "values": {"electron_mass_mₑ": 4.2, "electron_masses_by_direction_mₑ": {"at 10° from a": 2.2, "at 10° from c": 4.6, "at 4° from the normal to the ac plane": 22}, "electron_density_of_states_mass_mₑ": 5.8, "effective_density_of_conduction_states_at_300_K_per_cm3": 3.5e+20, "conduction_bottom_at": "near k = (−0.05, 0.21, 0.34)", "distance_to_the_next_conduction_band_eV": 0.0, "hole_mass_mₑ": 5.7, "hole_masses_by_direction_mₑ": {"at 19° from b": 3.4, "at 19° from the normal to the bc plane": 5.0, "along c": 26}, "hole_density_of_states_mass_mₑ": 4.5, "effective_density_of_valence_states_at_300_K_per_cm3": 2.4e+20, "valence_top_at": "zone-boundary point k = (0, 0, 0.5)", "distance_to_the_next_valence_band_eV": 0.25}, "ground_state": {"method": "r²SCAN+rVV10", "program": "dft", "energy_above_hull_meV_per_atom": 272, "magnetic_order": "none"}, "notes_on_the_results": {"notes": ["The conduction band comes within 0.02 eV of its bottom at the zone-boundary point k = (0, 0, 0.5) too.", "The remaining notes are on the crystal's structure and ground state.", "The crystal's relaxation moved far from the starting structure.", "Started from a learned potential's guess instead, DFT relaxes the crystal into another form, with space group P-1 and 12.29 Å³ per atom, which is 13 meV per atom lower, and which the energy above the hull doesn't count."], "on_the_method": {"known_error": "We have no test on crystals of molecules or on bands as narrow as its electrons' and holes', whose masses depend strongly on the functional, and whose real carriers often hop as small polarons."}}, "run_times": {"this_property": ["r²SCAN+rVV10 single point with band energies, 6 runs (46 atoms, 18 k-points): from 10 s (bands at 1 k-point) to 64 s (bands at 320 k-points) on 16 vCPUs (Intel Xeon), summing to 4.0 min.", "BoltzTraP2, band interpolation and Boltzmann transport (46 atoms, 6 bands, 356 irreducible k-points): 4 s on 4 vCPUs (AMD EPYC).", "Together these used 65 vCPU-minutes."]}}